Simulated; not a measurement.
{"formula": "C7H16N2O", "space_group": "P2_12_12", "property": "refractive index and optical absorption", "method": {"name": "r²SCAN+rVV10 by independent particles, moved to HSE06's gap, without excitons, local fields, phonons or spin–orbit coupling", "program": "dft", "known_error": "In our tests on three crystals of molecules or rare-gas atoms the refractive index was 6 to 9% too high, partly because their relaxed cells are denser than the measured ones."}, "notes": ["The onsets rest on HSE06's gap, which is too narrow in such crystals, and leave out excitons, which lower a real edge and so take back much of that error, or reverse it. In our two tests, that gap lay 0.3 and 0.4 eV above the measured edge of absorption.", "The remaining notes are on the crystal's structure and ground state.", "A measured crystal that otherwise matches it is reported with a distortion to a lower symmetry, which the calculated one lacks.", "In a crystal of molecules, the gap in r²SCAN+rVV10 was typically 35 to 45% narrower than by G₀W₀ in our tests."], "structure": {"cell": {"a": 8.866, "b": 10.042, "c": 4.607}, "sites": [["C", "2a", 0, 0, 0.1828], ["C", "4c", 0.1628, 0.6077, 0.8717], ["C", "4c", 0.1896, 0.1783, 0.2018], ["C", "4c", 0.2172, 0.2969, 0.3993], ["H", "4c", 0.0802, 0.0801, 0.5583], ["H", "4c", 0.0851, 0.6757, 0.9814], ["H", "4c", 0.1087, 0.573, 0.6725], ["H", "4c", 0.112, 0.3487, 0.4483], ["H", "4c", 0.1376, 0.2131, 0.0003], ["H", "4c", 0.1824, 0.5218, 0.0117], ["H", "4c", 0.2044, 0.8663, 0.7025], ["H", "4c", 0.2316, 0.7649, 0.3962], ["O", "2a", 0, 0, 0.9112], ["N", "4c", 0.0819, 0.0888, 0.3384]], "relaxed_in": "r²SCAN+rVV10", "starting_structure": "a measured one from the Crystallography Open Database"}, "values": {"refractive_index_at_long_wavelengths": 1.57, "electronic_permittivity": 2.46, "refractive_index_at_589_nm": 1.58, "refractive_index_at_589_nm_by_polarisation": {"along a": 1.57, "along b": 1.57, "along c": 1.61}, "birefringence_at_long_wavelengths": 0.037, "birefringence_at_589_nm": 0.038, "abbe_number": 60, "onset_of_direct_absorption_at_1_per_μm_eV": 6.41, "onset_above_band_gap_eV": 0.12, "onset_of_direct_absorption_at_10_per_μm_eV": 7.07, "direct_absorption_at_589_nm_per_μm": 0, "efficiency_of_an_ideal_solar_cell_0.5_μm_thick_by_direct_absorption_percent": 0.0}, "ground_state": {"method": "r²SCAN+rVV10", "program": "dft", "energy_above_hull_meV_per_atom": 56, "magnetic_order": "none"}, "notes_on_the_results": {"notes": ["Every transition is moved up by 1.06 eV, which makes the least direct gap 6.33 eV, as in HSE06. The band gap in HSE06 is 6.29 eV, and without phonons nothing is absorbed between the two.", "The transition across r²SCAN+rVV10's least direct gap, at Γ, is forbidden or nearly so: its Kane energy 2|p|²/m is under 0.01 eV. The first transition at that point whose mean Kane energy is 1 eV or more lies 0.78 eV higher.", "Some polarisation reaches 1 per μm at 6.37 eV, and at 6.90 eV all of them do, a spread of 0.54 eV. By axis, it is first reached at 6.37 eV along a, 6.44 eV along b and 6.90 eV along c.", "Up to 13 eV, the mean ε₂, smoothed by 0.1 eV, has a peak of 1.8 at 7.4 eV.", "The remaining notes are on the crystal's structure and ground state.", "Its volume ends 9% smaller than in the measured structure from which it began. The calculation leaves out thermal and zero-point expansion.", "The crystal's relaxation began in space group P1 with 52 atoms in the primitive cell, and ended within 0.03 Å of the higher symmetry of space group P2_12_12."]}, "run_times": {"this_property": ["HSE06 single point with band energies (52 atoms, 16 k-points, bands at 6 k-points): 44 s on 16 vCPUs (Intel Xeon).", "r²SCAN+rVV10 single point with independent-particle optics (52 atoms, 48 k-points, 12-point k-mesh for the optics, 171 bands, k·p interpolation between the k-points): 28 s on 16 vCPUs (Intel Xeon).", "r²SCAN+rVV10 single point with independent-particle optics (52 atoms, 48 k-points, 1 k-point for the optics, 78 empty bands): 36 s on 16 vCPUs (Intel Xeon).", "Together these used 29 vCPU-minutes."]}}